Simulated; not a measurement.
{"material": "Si₀.₃₇₅Ge₀.₅₉₃₇₅Sn₀.₀₃₁₂₅/Ge on Ge(001)", "family": "junctions of silicon, germanium and tin", "design": {"substrate": "Ge", "face": "001", "first": "Si0.375Ge0.59375Sn0.03125", "second": "Ge"}, "junction": "Si₀.₃₇₅Ge₀.₅₉₃₇₅Sn₀.₀₃₁₂₅/Ge on Ge(001)", "substrate": "Ge", "face": "001", "method": "VASP. Each layer is strained to the substrate's lattice and relaxed in r²SCAN+rVV10. Its band edges are HSE06's, plus the shift that spin–orbit coupling gives the valence edge in r²SCAN. A superlattice of the two, relaxed in r²SCAN, lines them up. An alloy's conduction edge is the centre of its lowest unfolded valley. Its valence edge comes from the centre of its cell's three top levels, split again by the standard three-band formula, with its parents' calculated splitting under this strain and the cell's own strength of spin–orbit coupling.", "check_against_measurements": {"summary": "Against 19 measured junctions on (001), the barrier for holes missed by 0.10 eV on average, which passed narrowly. Most were measured by only one laboratory each, 17 have pure silicon as one side, and only three differ in tin, by up to 10%. The four barriers for electrons all join silicon to alloys with at most 35% germanium, so those in germanium-rich or tin alloys are unchecked, as are junctions of germanium with its tin alloys, the (110) face and the gaps.", "properties": {"barrier for holes": {"bar": "met", "least_change_taken_as_resolved": "0.2 eV"}, "barrier for electrons": {"bar": "missed, with only four measured junctions against the six needed, though those were 0.05 eV off on average", "least_change_taken_as_resolved": "0.2 eV"}}}, "limits": "The atoms are at rest and the interfaces abrupt. Each layer is taken as coherent and uniform, whether or not it could be grown so. This method's gaps are mostly too small, by up to about 0.3 eV in cubic III–V compounds, 0.5 in cubic II–VI ones and 0.9 in ZnO, so it can close a narrow gap that is really open. Against the centre of the top levels in cells of 256 atoms, in r²SCAN without spin–orbit coupling, an alloy's valence edge was mostly within 0.04 eV, but up to 0.12 too low in alloys of very unlike anions, whose highest, partly localised level lay up to 0.18 above it. The small cell also mixes the valleys, so the conduction edge can lie 0.3 eV above the cell's lowest level, and is then uncertain by about 0.1.", "definition": "A barrier is the step in energy that a carrier meets in passing from the first layer into the second, as the mean of the superlattice's two interfaces. For electrons it is the second layer's conduction edge less the first's, and for holes the first layer's valence edge less the second's.", "barriers_eV": {"HSE06": {"electrons": 0.166, "holes": -0.158}, "HSE06 with spin–orbit coupling": {"electrons": 0.166, "holes": -0.209}}, "alignment_as_calculated": "of type II, with electrons in the first layer and holes in the second, whose edges lie 0.55 eV apart, though its smaller barrier is near enough to zero for the method's error to change the type", "first_layer": {"material": "Si0.375Ge0.59375Sn0.03125", "cell": "one special quasirandom structure of 32 atoms", "unstrained_a_by_Vegards_law_A": 5.596, "mean_strain_in_plane_percent": 0.96, "strain_along_growth_axis_percent": -0.89, "mean_tensile_stress_in_plane_GPa": 1.7, "mean_bond_lengths_A": {"Ge–Ge": 2.455, "Ge–Sn": 2.572, "Si–Ge": 2.412, "Si–Si": 2.385, "Si–Sn": 2.526}, "band_gap_eV": {"HSE06": 0.803, "HSE06 with spin–orbit coupling": 0.758}, "HSE06_valleys_above_conduction_edge_eV": {"Δ": [0.21, 0.21, 0.0], "X": [0.3, 0.3, 0.12], "L": [0.3, 0.28, 0.29, 0.28], "Γ": [0.91]}, "splitting_of_top_two_valence_bands_from_its_parents_under_this_strain_eV": 0.096, "small_cells_own_highest_level_above_the_valence_edge_eV": -0.006, "structure_before_relaxing": {"cell_A": [[7.99, 0.0, 0.0], [0.0, 7.99, 0.0], [0.0, 0.0, 11.091]], "symbols": ["Si", "Si", "Si", "Ge", "Ge", "Ge", "Si", "Ge", "Si", "Ge", "Ge", "Ge", "Si", "Ge", "Ge", "Ge", "Ge", "Si", "Si", "Si", "Ge", "Si", "Sn", "Ge", "Si", "Si", "Ge", "Ge", "Ge", "Ge", "Ge", "Ge"], "positions_A": [[0.0, 0.0, 0.693], [1.998, 0.0, 2.08], [1.998, 1.998, 3.466], [0.0, 1.998, 4.852], [0.0, 0.0, 6.239], [1.998, 0.0, 7.625], [1.998, 1.998, 9.012], [0.0, 1.998, 10.398], [0.0, 3.995, 0.693], [1.998, 3.995, 2.08], [1.998, 5.993, 3.466], [0.0, 5.993, 4.852], [0.0, 3.995, 6.239], [1.998, 3.995, 7.625], [1.998, 5.993, 9.012], [0.0, 5.993, 10.398], [3.995, 0.0, 0.693], [5.993, 0.0, 2.08], [5.993, 1.998, 3.466], [3.995, 1.998, 4.852], [3.995, 0.0, 6.239], [5.993, 0.0, 7.625], [5.993, 1.998, 9.012], [3.995, 1.998, 10.398], [3.995, 3.995, 0.693], [5.993, 3.995, 2.08], [5.993, 5.993, 3.466], [3.995, 5.993, 4.852], [3.995, 3.995, 6.239], [5.993, 3.995, 7.625], [5.993, 5.993, 9.012], [3.995, 5.993, 10.398]]}, "structure_after_relaxing": {"cell_A": [[7.99, 0.0, 0.0], [0.0, 7.99, 0.0], [0.0, 0.0, 11.092]], "symbols": ["Si", "Si", "Si", "Ge", "Ge", "Ge", "Si", "Ge", "Si", "Ge", "Ge", "Ge", "Si", "Ge", "Ge", "Ge", "Ge", "Si", "Si", "Si", "Ge", "Si", "Sn", "Ge", "Si", "Si", "Ge", "Ge", "Ge", "Ge", "Ge", "Ge"], "positions_A": [[0.016, 0.005, 0.771], [1.971, 0.018, 2.112], [2.014, 1.978, 3.461], [-0.008, 2.018, 4.813], [-0.01, -0.007, 6.227], [2.001, 0.033, 7.655], [1.988, 2.006, 9.047], [0.104, 1.993, 10.511], [-0.01, 3.992, 0.744], [2.002, 3.983, 2.086], [1.991, 6.019, 3.434], [0.017, 5.967, 4.839], [0.017, 3.996, 6.197], [1.968, 3.96, 7.623], [1.993, 5.983, 9.033], [-0.007, 6.0, 10.468], [3.978, -0.001, 0.764], [6.018, 0.034, 2.088], [5.975, 2.003, 3.433], [4.001, 1.988, 4.784], [4.006, 0.022, 6.204], [5.988, -0.08, 7.549], [6.002, 1.981, 9.01], [3.892, 2.025, 10.478], [4.006, 3.997, 0.736], [5.99, 3.959, 2.059], [6.002, 5.984, 3.411], [3.982, 6.0, 4.811], [3.975, 3.97, 6.174], [6.02, 4.074, 7.519], [5.998, 6.014, 8.996], [4.003, 5.969, 10.436]]}}, "second_layer": {"material": "Ge", "cell": "four atoms", "unstrained_a_by_Vegards_law_A": 5.65, "mean_strain_in_plane_percent": 0.0, "strain_along_growth_axis_percent": 0.0, "mean_tensile_stress_in_plane_GPa": -0.0, "mean_bond_lengths_A": {"Ge–Ge": 2.447}, "band_gap_eV": {"HSE06": 0.812, "HSE06 with spin–orbit coupling": 0.716}, "HSE06_valleys_above_conduction_edge_eV": {"L": [-0.0, -0.0, 0.0, 0.0], "Γ": [0.09], "Δ": [0.24, 0.24, 0.24], "X": [0.44, 0.44, 0.44]}, "r2SCAN_splitting_of_top_two_valence_bands_eV": 0.0, "structure_before_relaxing": {"cell_A": [[3.995, 0.0, 0.0], [0.0, 3.995, 0.0], [0.0, 0.0, 5.65]], "symbols": ["Ge", "Ge", "Ge", "Ge"], "positions_A": [[0.0, 0.0, 0.706], [1.998, 0.0, 2.119], [1.998, 1.998, 3.531], [0.0, 1.998, 4.944]]}, "structure_after_relaxing": {"cell_A": [[3.995, 0.0, 0.0], [0.0, 3.995, 0.0], [0.0, 0.0, 5.65]], "symbols": ["Ge", "Ge", "Ge", "Ge"], "positions_A": [[0.0, 0.0, 0.706], [1.998, 0.0, 2.119], [1.998, 1.998, 3.531], [0.0, 1.998, 4.944]]}}, "superlattice_before_relaxing": {"cell_A": [[7.99, 0.0, 0.0], [0.0, 7.99, 0.0], [0.0, 0.0, 33.588]], "symbols": ["Si", "Si", "Si", "Ge", "Ge", "Ge", "Si", "Ge", "Si", "Ge", "Ge", "Ge", "Si", "Ge", "Ge", "Ge", "Ge", "Si", "Si", "Si", "Ge", "Si", "Sn", "Ge", "Si", "Si", "Ge", "Ge", "Ge", "Ge", "Ge", "Ge", "Si", "Si", "Si", "Ge", "Si", "Ge", "Ge", "Ge", "Ge", "Si", "Si", "Si", "Si", "Si", "Ge", "Ge", "Ge", "Ge", "Ge", "Ge", "Ge", "Ge", "Ge", "Ge", "Ge", "Ge", "Ge", "Ge", "Ge", "Ge", "Ge", "Ge", "Ge", "Ge", "Ge", "Ge", "Ge", "Ge", "Ge", "Ge", "Ge", "Ge", "Ge", "Ge", "Ge", "Ge", "Ge", "Ge", "Ge", "Ge", "Ge", "Ge", "Ge", "Ge", "Ge", "Ge", "Ge", "Ge", "Ge", "Ge", "Ge", "Ge", "Ge", "Ge"], "positions_A": [[0.016, 0.005, 0.771], [1.971, 0.018, 2.112], [2.014, 1.978, 3.461], [7.982, 2.018, 4.813], [7.98, 7.984, 6.227], [2.001, 0.033, 7.655], [1.988, 2.006, 9.047], [0.104, 1.993, 10.511], [7.98, 3.992, 0.744], [2.002, 3.983, 2.086], [1.991, 6.019, 3.434], [0.017, 5.967, 4.839], [0.017, 3.996, 6.197], [1.968, 3.96, 7.623], [1.993, 5.983, 9.033], [7.983, 6.0, 10.468], [3.978, 7.989, 0.764], [6.018, 0.034, 2.088], [5.975, 2.003, 3.433], [4.001, 1.988, 4.784], [4.006, 0.022, 6.204], [5.988, 7.911, 7.549], [6.002, 1.981, 9.01], [3.892, 2.025, 10.478], [4.006, 3.997, 0.736], [5.99, 3.959, 2.059], [6.002, 5.984, 3.411], [3.982, 6.0, 4.811], [3.975, 3.97, 6.174], [6.02, 4.074, 7.519], [5.998, 6.014, 8.996], [4.003, 5.969, 10.436], [0.016, 0.005, 11.863], [1.971, 0.018, 13.204], [2.014, 1.978, 14.553], [7.982, 2.018, 15.905], [7.98, 3.992, 11.836], [2.002, 3.983, 13.178], [1.991, 6.019, 14.527], [0.017, 5.967, 15.932], [3.978, 7.989, 11.856], [6.018, 0.034, 13.18], [5.975, 2.003, 14.525], [4.001, 1.988, 15.876], [4.006, 3.997, 11.828], [5.99, 3.959, 13.151], [6.002, 5.984, 14.503], [3.982, 6.0, 15.903], [7.99, 7.99, 17.344], [1.998, 7.99, 18.757], [1.998, 1.998, 20.169], [7.99, 1.998, 21.582], [7.99, 7.99, 22.994], [1.998, 7.99, 24.407], [1.998, 1.998, 25.819], [7.99, 1.998, 27.232], [7.99, 7.99, 28.644], [1.998, 7.99, 30.057], [1.998, 1.998, 31.469], [7.99, 1.998, 32.882], [7.99, 3.995, 17.344], [1.998, 3.995, 18.757], [1.998, 5.993, 20.169], [7.99, 5.993, 21.582], [7.99, 3.995, 22.994], [1.998, 3.995, 24.407], [1.998, 5.993, 25.819], [7.99, 5.993, 27.232], [7.99, 3.995, 28.644], [1.998, 3.995, 30.057], [1.998, 5.993, 31.469], [7.99, 5.993, 32.882], [3.995, 7.99, 17.344], [5.993, 7.99, 18.757], [5.993, 1.998, 20.169], [3.995, 1.998, 21.582], [3.995, 7.99, 22.994], [5.993, 7.99, 24.407], [5.993, 1.998, 25.819], [3.995, 1.998, 27.232], [3.995, 7.99, 28.644], [5.993, 7.99, 30.057], [5.993, 1.998, 31.469], [3.995, 1.998, 32.882], [3.995, 3.995, 17.344], [5.993, 3.995, 18.757], [5.993, 5.993, 20.169], [3.995, 5.993, 21.582], [3.995, 3.995, 22.994], [5.993, 3.995, 24.407], [5.993, 5.993, 25.819], [3.995, 5.993, 27.232], [3.995, 3.995, 28.644], [5.993, 3.995, 30.057], [5.993, 5.993, 31.469], [3.995, 5.993, 32.882]]}, "superlattice_after_relaxing": {"cell_A": [[7.99, 0.0, 0.0], [0.0, 7.99, 0.0], [0.0, 0.0, 33.588]], "symbols": ["Si", "Si", "Si", "Ge", "Ge", "Ge", "Si", "Ge", "Si", "Ge", "Ge", "Ge", "Si", "Ge", "Ge", "Ge", "Ge", "Si", "Si", "Si", "Ge", "Si", "Sn", "Ge", "Si", "Si", "Ge", "Ge", "Ge", "Ge", "Ge", "Ge", "Si", "Si", "Si", "Ge", "Si", "Ge", "Ge", "Ge", "Ge", "Si", "Si", "Si", "Si", "Si", "Ge", "Ge", "Ge", "Ge", "Ge", "Ge", "Ge", "Ge", "Ge", "Ge", "Ge", "Ge", "Ge", "Ge", "Ge", "Ge", "Ge", "Ge", "Ge", "Ge", "Ge", "Ge", "Ge", "Ge", "Ge", "Ge", "Ge", "Ge", "Ge", "Ge", "Ge", "Ge", "Ge", "Ge", "Ge", "Ge", "Ge", "Ge", "Ge", "Ge", "Ge", "Ge", "Ge", "Ge", "Ge", "Ge", "Ge", "Ge", "Ge", "Ge"], "positions_A": [[-0.006, 0.021, 0.737], [1.97, 0.044, 2.061], [2.015, 1.973, 3.445], [7.984, 2.018, 4.798], [7.984, 7.98, 6.21], [2.001, 0.034, 7.646], [1.987, 2.007, 9.04], [0.106, 1.992, 10.51], [7.962, 3.974, 0.715], [2.003, 3.949, 2.038], [1.989, 6.017, 3.371], [0.028, 5.965, 4.812], [0.022, 3.998, 6.179], [1.967, 3.959, 7.612], [1.991, 5.983, 9.025], [7.983, 6.002, 10.463], [4.001, 8.005, 0.737], [6.02, 0.03, 2.083], [5.975, 2.002, 3.421], [4.0, 1.986, 4.769], [4.001, 0.018, 6.187], [5.988, 7.907, 7.532], [6.003, 1.98, 8.999], [3.889, 2.027, 10.474], [4.026, 3.98, 0.704], [5.989, 3.96, 2.051], [6.003, 5.982, 3.402], [3.97, 5.999, 4.781], [3.97, 3.972, 6.156], [6.021, 4.076, 7.5], [5.997, 6.014, 8.985], [4.002, 5.967, 10.428], [0.02, 0.003, 11.866], [1.976, 0.01, 13.216], [2.019, 1.98, 14.546], [7.984, 2.0, 15.885], [7.981, 3.996, 11.836], [2.001, 3.993, 13.187], [1.993, 6.018, 14.572], [-0.018, 5.991, 15.949], [3.973, 7.987, 11.849], [6.013, 0.036, 13.169], [5.97, 2.001, 14.518], [4.001, 1.994, 15.875], [4.003, 4.0, 11.827], [5.989, 3.96, 13.147], [5.997, 5.99, 14.492], [4.013, 5.999, 15.937], [7.978, 8.007, 17.332], [2.004, 8.004, 18.726], [2.0, 1.997, 20.163], [7.993, 1.999, 21.582], [7.992, 7.986, 22.991], [1.997, 7.988, 24.414], [1.998, 1.997, 25.833], [7.992, 1.996, 27.254], [7.994, 7.987, 28.673], [1.996, 7.985, 30.102], [1.993, 2.001, 31.509], [7.981, 1.994, 32.928], [7.984, 3.979, 17.335], [2.007, 3.982, 18.73], [2.006, 5.994, 20.137], [7.992, 5.992, 21.559], [7.992, 4.001, 22.993], [1.997, 3.998, 24.416], [1.998, 5.993, 25.834], [7.992, 5.994, 27.25], [7.992, 3.998, 28.667], [1.991, 3.999, 30.094], [1.99, 5.988, 31.53], [7.984, 5.996, 32.969], [4.008, 8.034, 17.305], [5.986, 8.009, 18.749], [5.991, 2.001, 20.177], [3.993, 1.998, 21.587], [3.994, 7.988, 22.997], [5.993, 7.988, 24.413], [5.993, 1.997, 25.834], [3.994, 1.998, 27.258], [3.992, 7.986, 28.676], [5.995, 7.984, 30.087], [5.999, 1.995, 31.49], [4.006, 2.019, 32.905], [4.001, 3.954, 17.294], [5.983, 3.979, 18.741], [5.984, 5.992, 20.145], [3.993, 5.993, 21.573], [3.994, 3.998, 22.998], [5.994, 3.997, 24.414], [5.993, 5.994, 25.835], [3.994, 5.992, 27.254], [3.995, 3.999, 28.678], [6.0, 4.001, 30.089], [6.001, 5.995, 31.517], [4.002, 5.971, 32.934]]}, "run_times": ["r²SCAN+rVV10 relaxation of a strained layer in VASP, 2 runs (4 to 32 atoms): 76 to 1,090 s each on 16 vCPUs (Intel Xeon).", "r²SCAN and HSE06 levels of a strained layer in VASP, 2 runs (4 to 32 atoms): 237 to 1,629 s each on 16 vCPUs (Intel Xeon).", "r²SCAN levels of a strained layer, without and with spin–orbit coupling, in VASP, 2 runs (4 to 32 atoms): 44 to 503 s each on 16 vCPUs (AMD EPYC).", "r²SCAN relaxation of the superlattice in VASP (96 atoms): 1,102 s on 60 vCPUs (AMD EPYC)."]}